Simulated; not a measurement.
{"title": "Co-reactant's ligand exchange, on β-Si₃N₄(0001) with 6.0 NH₂ and 6.0 NH per nm²: first TaCl₅ binds at N–H and loses Cl as HCl; and in this step NH₃ replaces the grafted group's Cl with NH₂, releasing HCl", "sort": "co-reactant's ligand exchange", "process": "Steps of this sort occur in a co-reactant's half-cycle of atomic layer deposition. These molecules and this surface are one of many combinations that were calculated for comparison, and need not be a working process.", "equation": "N–TaCl₄* + NH₃ → N–TaCl₃(NH₂)* + HCl", "notation": "A star marks what is bound to the surface. The atoms before a grafted atom count the surface's hydrogens that its ligands have taken, and it may be bonded to more.", "surface": "β-Si₃N₄(0001) with 6.0 NH₂ and 6.0 NH per nm², carrying the product of N–H* + TaCl₅ → N–TaCl₄* + HCl. Its Ta atom is bonded to one N of the face's own. Beyond those equations, a proton has moved between the face's own groups, making an NH₂ bonded to two Si", "molecules": ["TaCl₅, tantalum pentachloride", "NH₃, ammonia", "HCl, hydrogen chloride"], "series": [{"series": "on several surfaces: first TaCl₅ binds at X–H and loses Cl as HCl; and in this step NH₃ replaces the grafted group's Cl with NH₂, releasing HCl", "what_changes": "the surface", "here": "β-Si₃N₄(0001) with 6.0 NH₂ and 6.0 NH per nm²"}, {"series": "on β-Si₃N₄(0001) with 6.0 NH₂ and 6.0 NH per nm²: first MCl₅ binds at N–H and loses Cl as HCl; and in this step NH₃ replaces the grafted group's Cl with NH₂, releasing HCl", "what_changes": "the central atom M", "here": "Ta"}, {"series": "on β-Si₃N₄(0001) with 6.0 NH₂ and 6.0 NH per nm²: first TaL₅ binds at N–H and loses L as HL; and in this step NH₃ replaces the grafted group's L with NH₂, releasing HL", "what_changes": "the ligand L", "here": "Cl"}, {"series": "on β-Si₃N₄(0001) with 6.0 NH₂ and 6.0 NH per nm²: first TaCl₅ binds at N–H and loses Cl as HCl; and in this step HY replaces the grafted group's Cl with Y, releasing HCl", "what_changes": "the molecule HY", "here": "NH₃"}, {"series": "on β-Si₃N₄(0001) with 6.0 NH₂ and 6.0 NH per nm²: first TaCl₅ binds at N–H and loses Cl as HCl; and in this step NH₃ replaces the grafted group's Cl with NH₂, releasing HCl, with or without a helper, whose own adsorption counts in energies from the gas", "what_changes": "the helping molecule", "here": "none"}], "method": {"slab": "The slab was cut from the bulk crystal, with five atomic planes. Its lowest layers are held at the bulk's places, and their cut bonds are capped with H. Its top was annealed with the learned potential PET-MAD-S 1.6, and r²SCAN+rVV10 then chose among several forms. The cell has r²SCAN+rVV10's own lattice constants. The crystal's own narrow channels run straight through the slab, to its held back. For this record DFT relaxed all but the 60 held atoms of the slab's 163 (TaSi₄₅N₆₉H₄₄Cl₄), in a periodic cell of 13.16 by 13.16 Å at 120° (1.50 nm²) that is 25 Å high.", "dft": "Plane-wave PAW DFT in our DFT code, with a cutoff of 510 eV (around which the plane waves fade out), the Γ point alone, Gaussian smearing of 0.01 eV and a dipole correction. Each gas is one molecule in a box, at the same cutoff. Structures were converged on r²SCAN+rVV10's own forces, to 0.03 eV/Å unless a doubt says otherwise, by our optimiser, in which a learned potential only chooses the next point. Each energy is then a single point with a search for lower electronic states, magnetic ones included. The values in HSE06-D3(BJ), rev-vdW-DF2, RPBE and ωB97M-V are such single points on r²SCAN+rVV10's structures, and not those methods' own minima or saddles. RPBE has no dispersion term, so can put a state that dispersion binds, as it does a large adsorbed molecule, far too high.", "search": "Paths were searched with the potential PET-MAD (PET-MAD-S 1.6, learned from r²SCAN without spin), with D3(BJ) added. From 16 choices of reacting atoms it relaxed 222 poses with the bonds half made, tried to climb from 32 of them to saddles, and drove the bonds from 20 other starts, and found 33 paths, repeats included. The choices were of these sorts: at the grafted Ta, with the molecule's hydrogen going straight to the Cl; at the grafted Ta, with the proton brought to an NH bonded to two Si; at the grafted Ta, with the proton brought to an NH₂ bonded to one Si. A second learned potential made 154 further searches for saddles and relaxed 200 poses of the adsorbed gas. The path that is given began as the second potential's proposal. 9 of the lowest paths were then tried in DFT. The record gives one that runs downhill from the gas if there is one, and otherwise the lowest, preferring those without side reactions. Each saddle has a negative curvature in DFT, and was followed down on both sides. A lower path, or another reaction altogether, may exist. Any barrier between the gas and the path's start wasn't searched for in DFT.", "zero_point_terms": "They are harmonic, from the vibrations of 14 atoms at and around the reacting bonds, with all the others held. Each is for r²SCAN+rVV10's own states, and needn't suit a method whose value is between others. ", "warnings": "The optimiser's points go through the program's interface for dynamics, which can warn of a trajectory's energy whenever the search jumps to an unrelated structure. A real change of electronic state at a given structure shows against its single point, and is then listed as a doubt."}, "known_errors": ["This sort of step missed our check against measurements. Against 4 measured apparent activation energies, of silanes with silica's OH and of water with Al–CH₃, with zero-point terms added, r²SCAN+rVV10 was off by 0.27 eV on average (31% of their mean size), and too low in 2. On the same structures the error was 0.26 eV (30%) in HSE06-D3(BJ), 0.28 eV (33%) in rev-vdW-DF2, 0.48 eV (56%) in RPBE. Of 5 differences over 0.3 eV between those cases, r²SCAN+rVV10 had the right sign in 3, and was off by 0.45 eV (55%) on average. One reference was measured in supercritical CO₂, and one is our slope through two measured rates. No barrier of a metal precursor, or on a nitride, was checked. As a rough test of energies, one molecule's ligand exchanges in r²SCAN+rVV10 released this share of a whole cycle's measured heat, which includes the film's condensation: 72% for Al₂O₃.", "In 97 random steps of this kind, searched with one potential, a second search with twice the tries found a path more than 0.1 eV lower, or one with no barrier, in 16, where barriers averaged 0.9 eV. Three slower ones hadn't ended, and neither search can find a mechanism that wasn't among its routes.", "On our structures, mostly of non-metals, VASP's single points repeated 133 of r²SCAN+rVV10's barriers to 0.008 eV on average (1% of their mean size), and 159 reaction energies to 0.012 eV (1%). A finer k-mesh moved such values by under 0.01 eV on average (under 1%), and by 0.17 eV at most.", "Energies are electronic ones, extrapolated to no smearing, with no zero-point, thermal or entropy terms and no spin–orbit coupling. They hold for this slab and coverage, and the slab's size wasn't varied for this case."], "doubts": ["Some of these results are doubtful; see the notes after them."], "reacting_bonds": {"site_and_mechanism": "at the grafted Ta, with the proton brought to an NH bonded to two Si (as the search began, since a pair that it drew together doesn't meet on the path)", "bonds_to_form": ["Ta159–N164"], "bonds_to_break": ["N164–H165", "Ta159–Cl160"], "pairs_that_the_search_drew_together": ["H165–Cl160", "H165–N101"]}, "outcome": "Two saddles were found on the path. The path's largest rise is from the path's start to the products apart.", "values": [{"quantity": "barrier", "definition": "The energy of saddle 1 less that of the path's start. It's the path's largest rise from a minimum to a later saddle. In RPBE and ωB97M-V, another of the path's saddles or minima gives a larger value, which is the one given.", "eV": {"r²SCAN+rVV10": 1.17, "HSE06-D3(BJ)": 1.13, "rev-vdW-DF2": 1.07, "RPBE": 1.1, "ωB97M-V": 1.3}, "agreement": "The slab's 4 methods with dispersion span 0.23 eV, or 20% of r²SCAN+rVV10's value.", "zero_point_term_to_add_eV": {"r²SCAN+rVV10": -0.01}}, {"quantity": "saddle's energy from the gas", "definition": "The energy of saddle 1 less that of the reactants apart. It's negative where the saddle lies below the gas's level. In RPBE and ωB97M-V, another of the path's saddles or minima gives a larger value, which is the one given.", "eV": {"r²SCAN+rVV10": 0.25, "HSE06-D3(BJ)": 0.27, "rev-vdW-DF2": 0.26, "RPBE": 0.7, "ωB97M-V": 0.36}, "agreement": "The slab's 4 methods with dispersion agree on the sign, and span 0.11 eV, or 44% of r²SCAN+rVV10's value. RPBE, without dispersion, has the same sign as r²SCAN+rVV10.", "zero_point_term_to_add_eV": {"r²SCAN+rVV10": 0.1}}, {"quantity": "reverse barrier, out of an earlier well", "definition": "The energy of saddle 1 less that of intermediate 2. It's the largest such rise on the way back from the path's end. Intermediate 2 comes before the step's own change is complete, and from the path's end back to it the largest rise is only 0.13 eV in r²SCAN+rVV10.", "eV": {"r²SCAN+rVV10": 0.45, "HSE06-D3(BJ)": 0.46, "rev-vdW-DF2": 0.42, "RPBE": 0.33, "ωB97M-V": 0.45}, "agreement": "The slab's 4 methods with dispersion span 0.04 eV, or 9% of r²SCAN+rVV10's value.", "zero_point_term_to_add_eV": {"r²SCAN+rVV10": -0.02}}, {"quantity": "largest rise", "definition": "Each method's own largest rise from one state to a later one, between the reactants and the products, among the states that it calculated. In r²SCAN+rVV10 it's from the path's start to the products apart.", "eV": {"r²SCAN+rVV10": 1.85, "HSE06-D3(BJ)": 1.82, "rev-vdW-DF2": 1.71, "RPBE": 1.28, "ωB97M-V": 1.84}, "agreement": "The slab's 4 methods with dispersion span 0.14 eV, or 8% of r²SCAN+rVV10's value.", "zero_point_term_to_add_eV": {"r²SCAN+rVV10": -0.2}}, {"quantity": "adsorption energy", "definition": "The energy of the path's start less that of the reactants apart. It's negative where the gas binds, before it reacts. Only places near the reacting sites were searched.", "eV": {"r²SCAN+rVV10": -0.92, "HSE06-D3(BJ)": -0.86, "rev-vdW-DF2": -0.81, "RPBE": -0.39, "ωB97M-V": -0.94}, "agreement": "The slab's 4 methods with dispersion agree on the sign, and span 0.13 eV, or 14% of r²SCAN+rVV10's value. RPBE, without dispersion, has the same sign as r²SCAN+rVV10.", "zero_point_term_to_add_eV": {"r²SCAN+rVV10": 0.11}}, {"quantity": "reaction energy", "definition": "The energy of the products apart less that of the reactants apart. It's negative where the step releases energy. The surface after was relaxed from this path's end, and may not be in its lowest form.", "eV": {"r²SCAN+rVV10": 0.94, "HSE06-D3(BJ)": 0.96, "rev-vdW-DF2": 0.9, "RPBE": 0.89, "ωB97M-V": 0.9}, "agreement": "The slab's 4 methods with dispersion agree on the sign, and span 0.06 eV, or 6% of r²SCAN+rVV10's value. RPBE, without dispersion, has the same sign as r²SCAN+rVV10.", "zero_point_term_to_add_eV": {"r²SCAN+rVV10": -0.09}}, {"quantity": "reaction energy to the lowest product found", "definition": "The same equation's energy, to the lowest product of a separate search over sites and conformers, which a learned potential proposed and DFT relaxed. No path to that product was calculated. This case's series take this value. Its route or site, before it relaxed: at the grafted Ta, with the molecule's hydrogen going straight to the Cl. In it Ta159 is bonded to N134, N164, Cl162, Cl163 and Cl161; N164 is bonded to H167, H166 and Ta159.", "eV": {"r²SCAN+rVV10": 0.88, "HSE06-D3(BJ)": 0.91, "rev-vdW-DF2": 0.85, "RPBE": 0.84, "ωB97M-V": 0.85}, "agreement": "The slab's 4 methods with dispersion agree on the sign, and span 0.06 eV, or 7% of r²SCAN+rVV10's value. RPBE, without dispersion, has the same sign as r²SCAN+rVV10."}, {"quantity": "reaction energy before anything leaves, with further reactions", "definition": "The energy of the path's end less that of the reactants apart. At the path's end the acid is a salt, with its proton on N142, 3.1 Å from the halide. It isn't that of the equation as written, since other bonds have changed too (in the path's end, N142–H165 formed).", "eV": {"r²SCAN+rVV10": 0.03, "HSE06-D3(BJ)": 0.03, "rev-vdW-DF2": 0.07, "RPBE": 0.59, "ωB97M-V": 0.15}, "agreement": "The slab's 4 methods with dispersion agree on the sign, and span 0.12 eV.", "zero_point_term_to_add_eV": {"r²SCAN+rVV10": 0.09}}, {"quantity": "desorption energy of what leaves, with further reactions", "definition": "The energy of the products apart less that of the path's end. It includes the surface's relaxation afterwards, and no barrier to it was searched for. At the path's end the acid is a salt, with its proton on N142, 3.1 Å from the halide. It isn't that of the equation as written, since other bonds have changed too (in the path's end, N142–H165 formed).", "eV": {"r²SCAN+rVV10": 0.91, "HSE06-D3(BJ)": 0.93, "rev-vdW-DF2": 0.83, "RPBE": 0.29, "ωB97M-V": 0.75}, "agreement": "The slab's 4 methods with dispersion agree on the sign, and span 0.18 eV, or 20% of r²SCAN+rVV10's value. RPBE, without dispersion, has the same sign as r²SCAN+rVV10.", "zero_point_term_to_add_eV": {"r²SCAN+rVV10": -0.18}}], "rate_constants": {"about": "log₁₀ of rates in s⁻¹ over one saddle at one site, by harmonic transition-state theory. Each takes its method's energies, and r²SCAN+rVV10's quantum vibrations of the atoms that the zero-point terms cover, with those under 50 cm⁻¹ raised to that. The spread is that of the methods with dispersion. It isn't the whole error, since tunnelling, other paths, anharmonic motion and the other atoms' entropy are left out. None is given where a barrier is too low for the theory, or from a molecule that the method binds by under 3kT. They haven't been checked against measurements, and aren't rates of growth or etching.", "tables": [{"of": "From the gas over saddle 1. It's for a free site and an ideal gas at 1 Torr, and holds while adsorbed molecules mostly desorb again. None is given where they would mostly fill the site. In RPBE and ωB97M-V another saddle or minimum gives a larger rise, so there the step is probably slower. The products lie above this saddle, so the whole step can be far slower.", "rates": [{"celsius": 100, "log10_per_second": {"r²SCAN+rVV10": null, "HSE06-D3(BJ)": null, "rev-vdW-DF2": -3.0, "RPBE": -7.3, "ωB97M-V": null}}, {"celsius": 200, "log10_per_second": {"r²SCAN+rVV10": -1.8, "HSE06-D3(BJ)": -2.1, "rev-vdW-DF2": -2.0, "RPBE": -5.4, "ωB97M-V": -2.6}, "spread_in_decades": 0.8}, {"celsius": 300, "log10_per_second": {"r²SCAN+rVV10": -1.2, "HSE06-D3(BJ)": -1.5, "rev-vdW-DF2": -1.4, "RPBE": -4.2, "ωB97M-V": -1.9}, "spread_in_decades": 0.7}, {"celsius": 400, "log10_per_second": {"r²SCAN+rVV10": -0.8, "HSE06-D3(BJ)": -1.0, "rev-vdW-DF2": -0.9, "RPBE": -3.3, "ωB97M-V": -1.3}, "spread_in_decades": 0.5}]}, {"of": "From the path's start over saddle 1. The molecule can desorb instead, so this doesn't rank gases by how readily they react. In RPBE and ωB97M-V another saddle or minimum gives a larger rise, so there the step is probably slower. The products lie above this saddle, so the whole step can be far slower.", "rates": [{"celsius": 100, "log10_per_second": {"r²SCAN+rVV10": -3.7, "HSE06-D3(BJ)": -3.2, "rev-vdW-DF2": -2.4, "RPBE": -1.2, "ωB97M-V": -5.0}, "spread_in_decades": 2.6}, {"celsius": 200, "log10_per_second": {"r²SCAN+rVV10": -0.4, "HSE06-D3(BJ)": 0.0, "rev-vdW-DF2": 0.5, "RPBE": 1.5, "ωB97M-V": -1.5}, "spread_in_decades": 2.0}, {"celsius": 300, "log10_per_second": {"r²SCAN+rVV10": 1.7, "HSE06-D3(BJ)": 2.0, "rev-vdW-DF2": 2.5, "RPBE": 3.3, "ωB97M-V": 0.8}, "spread_in_decades": 1.7}, {"celsius": 400, "log10_per_second": {"r²SCAN+rVV10": 3.2, "HSE06-D3(BJ)": 3.4, "rev-vdW-DF2": 3.8, "RPBE": 4.5, "ωB97M-V": 2.4}, "spread_in_decades": 1.4}]}, {"of": "Backwards from intermediate 2 over saddle 1.", "rates": [{"celsius": 100, "log10_per_second": {"r²SCAN+rVV10": 6.5, "HSE06-D3(BJ)": 6.4, "rev-vdW-DF2": 6.9, "RPBE": 8.1, "ωB97M-V": 6.4}, "spread_in_decades": 0.5}, {"celsius": 200, "log10_per_second": {"r²SCAN+rVV10": 7.8, "HSE06-D3(BJ)": 7.6, "rev-vdW-DF2": 8.1, "RPBE": 9.0, "ωB97M-V": 7.7}, "spread_in_decades": 0.5}, {"celsius": 300, "log10_per_second": {"r²SCAN+rVV10": 8.6, "HSE06-D3(BJ)": 8.5, "rev-vdW-DF2": 8.8, "RPBE": 9.6, "ωB97M-V": 8.5}, "spread_in_decades": 0.3}, {"celsius": 400, "log10_per_second": {"r²SCAN+rVV10": 9.1, "HSE06-D3(BJ)": 9.0, "rev-vdW-DF2": 9.4, "RPBE": 10.0, "ωB97M-V": 9.1}, "spread_in_decades": 0.4}]}]}, "notes": ["Where two minima follow each other on the path, the saddle between them wasn't located. They can differ in conformation or in bonding.", "The first search's path had its top at +0.25 eV from the reactants apart in r²SCAN+rVV10, and a saddle at which none of the step's bonds was clearly changing. So the search was repeated from another seed. That gave a path whose saddles and end reach +0.25 eV, and whose last energy, with any further reactions, is +0.94 eV. It was less sound or not clearly better, so this record gives the first. The first's last energy is +0.94 eV."], "states": {"about": "All of these are r²SCAN+rVV10's, unless a key names another method. An atom's number is its place in the cell, and a bonded neighbour is any atom within about 1.3 times the sum of the covalent radii, which at a saddle can be a mere contact. Energies count from the surface before the step, with any arriving gas far away. An imaginary wavenumber is from DFT's curvature along a direction that the optimiser's model gave, so its size is a lower limit. Stiff vibrations are the harmonic ones above 1300 cm⁻¹, of the atoms around the reacting bonds alone. A slab's gap and edges are those of the whole thin slab at its k-points, surface states and underside included, so they aren't the material's own. Where a molecule has no bound empty level, its LUMO is a state of its box. The dipole is the whole cell's, and is positive where its positive end is on top.", "in_order": [{"state": "the surface before the step", "is": "a minimum", "lengths_Å": {"Ta159–Cl160": 2.37}, "stiff_vibrations_per_cm": [3497], "bonded_neighbours_Å": {"N101": "H125 1.02, Si65 1.70, Si89 1.71", "Ta159": "N134 1.79, Cl162 2.35, Cl163 2.36, Cl160 2.37, Cl161 2.38", "Cl160": "Ta159 2.37"}, "bader_charges_e": {"N101": -2.02, "Ta159": 2.54, "Cl160": -0.63}, "gap_eV": {"r²SCAN+rVV10": 2.51, "HSE06-D3(BJ)": 3.47}, "band_edges_from_the_vacuum_eV": {"r²SCAN+rVV10": {"highest_filled": -5.94, "lowest_empty": -3.43}, "HSE06-D3(BJ)": {"highest_filled": -6.55, "lowest_empty": -3.08}}, "dipole_e_Å": -0.65}, {"state": "the arriving gas", "is": "a molecule of NH₃", "lengths_Å": {"N164–H165": 1.01}, "stiff_vibrations_per_cm": [1669, 1671, 3472, 3592, 3593], "bonded_neighbours_Å": {"N164": "H166 1.01, H165 1.01, H167 1.01", "H165": "N164 1.01"}, "bader_charges_e": {"N164": -1.05, "H165": 0.35}, "homo_lumo_gap_eV": {"r²SCAN+rVV10": 6.23, "HSE06-D3(BJ)": 6.76}}, {"state": "the path's start", "is": "a minimum", "energy_eV": -0.92, "lengths_Å": {"Ta159–N164": 2.45, "N164–H165": 1.01, "Ta159–Cl160": 2.4, "H165–Cl160": 2.78, "H165–N101": 6.6}, "stiff_vibrations_per_cm": [1638, 1654, 3458, 3488, 3587, 3589], "bonded_neighbours_Å": {"N101": "H125 1.02, Si65 1.70, Si89 1.71", "Ta159": "N134 1.82, N164 2.45, Cl162 2.38, Cl163 2.39, Cl160 2.40, Cl161 2.41", "Cl160": "Ta159 2.40", "N164": "H167 1.01, H166 1.01, H165 1.01, Ta159 2.45", "H165": "N164 1.01"}, "bader_charges_e": {"N101": -2.02, "Ta159": 2.6, "Cl160": -0.65, "N164": -1.12, "H165": 0.4, "sum over the atoms from the gas": 0.07}, "gap_eV": {"r²SCAN+rVV10": 2.43, "HSE06-D3(BJ)": 3.4}, "dipole_e_Å": 0.07}, {"state": "saddle 1", "is": "a saddle", "energy_eV": 0.25, "lengths_Å": {"Ta159–N164": 2.28, "N164–H165": 1.06, "Ta159–Cl160": 3.9, "H165–Cl160": 1.95, "H165–N101": 5.61}, "angles_deg": {"H165–N164–Ta159": 105, "Cl160–Ta159–N164": 50}, "imaginary_wavenumber_per_cm": 67, "stiff_vibrations_per_cm": [1599, 1628, 2750, 3490, 3506, 3578], "bonded_neighbours_Å": {"N101": "H125 1.02, Si65 1.70, Si89 1.72", "Ta159": "N134 1.80, N164 2.28, Cl161 2.29, Cl163 2.35, Cl162 2.35", "Cl160": "none", "N164": "H166 1.01, H167 1.01, H165 1.06, Ta159 2.28", "H165": "N164 1.06"}, "bader_charges_e": {"N101": -2.01, "Ta159": 2.55, "Cl160": -0.79, "N164": -1.21, "H165": 0.49}, "gap_eV": {"r²SCAN+rVV10": 2.09, "HSE06-D3(BJ)": 3.05}, "dipole_e_Å": -0.13}, {"state": "intermediate 1", "is": "a minimum", "energy_eV": -0.13, "lengths_Å": {"Ta159–N164": 2.22, "N164–H165": 1.04, "Ta159–Cl160": 5.07, "H165–Cl160": 2.22, "H165–N101": 4.67}}, {"state": "intermediate 2", "is": "a minimum", "energy_eV": -0.2, "lengths_Å": {"Ta159–N164": 2.21, "N164–H165": 1.04, "Ta159–Cl160": 5.01, "H165–Cl160": 3.15, "H165–N101": 3.34}, "stiff_vibrations_per_cm": [1408, 1617, 1651, 3119, 3138, 3506, 3515], "bonded_neighbours_Å": {"N101": "H125 1.01, Si65 1.70, Si89 1.71", "Ta159": "N134 1.78, N164 2.21, Cl162 2.33, Cl161 2.34, Cl163 2.36", "Cl160": "none", "N164": "H167 1.02, H166 1.04, H165 1.04, Ta159 2.21", "H165": "N164 1.04"}, "bader_charges_e": {"N101": -2.01, "Ta159": 2.55, "Cl160": -0.8, "N164": -1.23, "H165": 0.46}, "gap_eV": {"r²SCAN+rVV10": 2.28, "HSE06-D3(BJ)": 3.24}, "dipole_e_Å": -0.58}, {"state": "saddle 2", "is": "a saddle", "energy_eV": 0.15, "lengths_Å": {"Ta159–N164": 2.12, "N164–H165": 1.38, "Ta159–Cl160": 5.02, "H165–Cl160": 3.06, "H165–N101": 2.89}, "angles_deg": {"H165–N164–Ta159": 122, "Cl160–Ta159–N164": 29}, "imaginary_wavenumber_per_cm": 929, "stiff_vibrations_per_cm": [1504, 1549, 1587, 3330, 3482, 3517], "bonded_neighbours_Å": {"N101": "H125 1.02, Si89 1.70, Si65 1.70", "Ta159": "N134 1.80, N164 2.12, Cl162 2.33, Cl161 2.36, Cl163 2.38", "Cl160": "none", "N164": "H167 1.02, H166 1.03, Ta159 2.12", "H165": "N142 1.26"}, "bader_charges_e": {"N101": -2.01, "Ta159": 2.58, "Cl160": -0.79, "N164": -1.3, "H165": 0.5}, "gap_eV": {"r²SCAN+rVV10": 2.66, "HSE06-D3(BJ)": 3.63}, "dipole_e_Å": -0.84, "other_bonds_since_the_reactants": "N142–H165 formed"}, {"state": "the path's end", "is": "a minimum", "energy_eV": 0.03, "lengths_Å": {"Ta159–N164": 2.03, "N164–H165": 1.95, "Ta159–Cl160": 5.11, "H165–Cl160": 3.07, "H165–N101": 2.74}, "stiff_vibrations_per_cm": [1543, 2857, 3410, 3452, 3565], "bonded_neighbours_Å": {"N101": "H125 1.02, Si89 1.70, Si65 1.71", "Ta159": "N134 1.82, N164 2.03, Cl162 2.35, Cl161 2.37, Cl163 2.39", "Cl160": "none", "N164": "H167 1.01, H166 1.02, Ta159 2.03", "H165": "N142 1.05"}, "bader_charges_e": {"N101": -2.02, "Ta159": 2.6, "Cl160": -0.78, "N164": -1.33, "H165": 0.47}, "gap_eV": {"r²SCAN+rVV10": 2.93, "HSE06-D3(BJ)": 3.91}, "dipole_e_Å": -0.97, "other_bonds_since_the_reactants": "N142–H165 formed"}, {"state": "the surface after the step", "is": "a minimum", "lengths_Å": {"Ta159–N164": 2.01}, "stiff_vibrations_per_cm": [1529, 3481, 3538, 3638], "bonded_neighbours_Å": {"N101": "H125 1.02, Si65 1.70, Si89 1.71", "Ta159": "N134 1.82, N164 2.01, Cl161 2.37, Cl163 2.38, Cl162 2.38", "N164": "H166 1.01, H167 1.01, Ta159 2.01"}, "bader_charges_e": {"N101": -2.01, "Ta159": 2.6, "N164": -1.31}, "gap_eV": {"r²SCAN+rVV10": 2.57, "HSE06-D3(BJ)": 3.55}, "band_edges_from_the_vacuum_eV": {"r²SCAN+rVV10": {"highest_filled": -5.6, "lowest_empty": -3.03}, "HSE06-D3(BJ)": {"highest_filled": -6.21, "lowest_empty": -2.66}}, "dipole_e_Å": -0.37}, {"state": "the leaving gas", "is": "a molecule of HCl", "lengths_Å": {"H165–Cl160": 1.28}, "stiff_vibrations_per_cm": [2973], "bonded_neighbours_Å": {"Cl160": "H165 1.28", "H165": "Cl160 1.28"}, "bader_charges_e": {"Cl160": -0.29, "H165": 0.29}, "homo_lumo_gap_eV": {"r²SCAN+rVV10": 7.78, "HSE06-D3(BJ)": 8.29}}]}, "structures": {"about": "Positions in Å of the reacting groups and the atoms that hold them, with the vacuum along +z. The slab is periodic in its plane, so two bonded atoms may be printed a cell apart. The minima and saddles are r²SCAN+rVV10's.", "the path's start": "Si65 5.09 9.20 11.57; Si89 3.89 11.63 13.04; N101 4.56 10.05 12.94; H125 4.32 9.44 13.72; N134 1.93 8.97 14.50; N142 4.32 12.51 14.44; Ta159 2.08 8.85 16.31; Cl160 2.01 11.19 16.82; Cl161 2.29 6.47 16.64; Cl162 -0.21 8.68 16.93; Cl163 4.45 8.99 16.56; N164 2.28 8.75 18.74; H165 2.32 9.69 19.14; H166 1.49 8.27 19.15; H167 3.13 8.27 19.01", "saddle 1": "Si65 5.09 9.20 11.57; Si89 3.90 11.64 13.04; N101 4.56 10.06 12.94; H125 4.35 9.46 13.73; N134 1.93 8.99 14.51; N142 4.35 12.53 14.42; Ta159 2.10 8.79 16.30; Cl160 2.20 12.65 16.86; Cl161 2.30 6.54 16.70; Cl162 -0.18 9.00 16.86; Cl163 4.37 9.33 16.51; N164 2.16 10.00 18.23; H165 2.16 11.01 17.92; H166 1.36 9.86 18.83; H167 3.01 9.86 18.76", "saddle 2": "Si65 5.09 9.18 11.55; Si89 3.87 11.60 12.99; N101 4.55 10.04 12.93; H125 4.25 9.41 13.66; N134 2.00 8.93 14.41; N142 4.42 12.21 14.56; Ta159 2.26 8.98 16.18; Cl160 2.63 13.99 16.24; Cl161 1.32 6.99 17.03; Cl162 0.42 10.21 16.93; Cl163 4.40 7.98 16.47; N164 3.39 10.76 16.47; H165 4.01 11.39 15.42; H166 2.85 11.58 16.76; H167 4.13 10.64 17.16", "the path's end": "Si65 5.09 9.18 11.55; Si89 3.85 11.58 12.96; N101 4.55 10.03 12.93; H125 4.20 9.40 13.65; N134 1.97 8.87 14.39; N142 4.48 12.26 14.51; Ta159 2.25 8.90 16.18; Cl160 2.77 13.99 16.18; Cl161 1.29 6.92 17.08; Cl162 0.34 10.12 16.83; Cl163 4.36 7.80 16.38; N164 3.35 10.55 16.62; H165 4.31 11.50 15.22; H166 2.90 11.44 16.81; H167 4.15 10.44 17.24"}, "notes_on_the_results": {"doubts": ["By the path's end, N142–H165 formed too. The equation doesn't show that, and the energies include it.", "At saddle 1 none of the step's own bonds is clearly forming or breaking: each is either well beyond a bond's length or little changed by the unstable mode, in which Cl160 moves most. So it's either a very loose saddle or that of another motion on the way, such as a group's turning. Values that rest on it are this path's, and a better path may lie lower."]}, "run_times": ["search for the lowest product with the learned potential PET-MAD and D3(BJ), 2 runs (165 to 167 atoms): 552 to 661 s each on 16 vCPUs (Intel Xeon).", "first guesses at the step's saddles with the learned potential PET-MAD and D3(BJ), 3 runs (165 to 167 atoms): 438 to 710 s each on 16 vCPUs (AMD EPYC, Intel Xeon).", "relaxations with a learned potential, and not DFT, 4 runs (163 to 167 atoms): 27 to 41 s each on one shared H100.", "checks of the proposed structures with the learned potential PET-MAD and D3(BJ), 4 runs (165 to 167 atoms): 39 to 620 s each on 8 vCPUs (AMD EPYC, Intel Xeon).", "r²SCAN+rVV10 relaxation in our DFT code, with the learned potential PET-MAD choosing the steps, 17 runs (159 to 167 atoms): 33 to 110 s each on 16 vCPUs (AMD EPYC).", "r²SCAN+rVV10 single point in our DFT code, with a search for lower electronic states, 29 runs (159 to 167 atoms): 46 to 168 s each on 16 vCPUs (AMD EPYC, Intel Xeon).", "r²SCAN+rVV10 relaxation of a molecule in our DFT code, with the learned potential PET-MAD choosing the steps, 4 runs (2 to 6 atoms): 14 to 23 s each on 8 vCPUs (AMD EPYC, Intel Xeon).", "r²SCAN+rVV10 single point of a molecule in our DFT code, with a search for lower electronic states, 4 runs (2 to 6 atoms): 13 to 31 s each on 8 vCPUs (AMD EPYC, Intel Xeon).", "search for the step's paths with the learned potential PET-MAD and D3(BJ), 2 runs (167 atoms): 6,112 to 14,431 s each on 16 vCPUs (AMD EPYC).", "searches for saddles and their ends with a learned potential, and not DFT, 6 runs (167 atoms): 29 to 410 s each on one shared H100.", "turning groups about their bonds, with no energies, 2 runs: 3 s each on 4 vCPUs (AMD EPYC).", "r²SCAN+rVV10 search for saddles and their ends in our DFT code, with the learned potential PET-MAD choosing the steps, 2 runs (167 atoms): 1,896 to 2,566 s each on 16 vCPUs (AMD EPYC).", "rev-vdW-DF2 single point in our DFT code, with a search for lower electronic states, 4 runs (163 to 167 atoms): 48 to 58 s each on 16 vCPUs (AMD EPYC).", "RPBE single point in our DFT code, with a search for lower electronic states, 4 runs (163 to 167 atoms): 27 to 43 s each on 16 vCPUs (AMD EPYC).", "HSE06-D3(BJ) single point in our DFT code, with a search for lower electronic states, 4 runs (163 to 167 atoms): 12 to 21 s each on one H200.", "ωB97M-V single point in our DFT code, with a search for lower electronic states, 4 runs (163 to 167 atoms): 25 to 48 s each on one H200.", "rev-vdW-DF2 single point of a molecule in our DFT code, with a search for lower electronic states, 3 runs (2 to 4 atoms): 11 to 16 s each on 8 vCPUs (AMD EPYC, Intel Xeon).", "RPBE single point of a molecule in our DFT code, with a search for lower electronic states, 3 runs (2 to 4 atoms): 7 to 10 s each on 8 vCPUs (AMD EPYC, Intel Xeon).", "HSE06-D3(BJ) single point of a molecule in our DFT code, with a search for lower electronic states, 3 runs (2 to 4 atoms): 14 to 16 s each on 8 vCPUs (AMD EPYC, Intel Xeon).", "ωB97M-V single point of a molecule in our DFT code, with a search for lower electronic states, 3 runs (2 to 4 atoms): 38 to 49 s each on 8 vCPUs (AMD EPYC, Intel Xeon).", "rev-vdW-DF2 single points on 5 structures in our DFT code, with a search for lower electronic states, 2 runs (167 atoms): 285 to 291 s each on 16 vCPUs (AMD EPYC).", "RPBE single points on 5 structures in our DFT code, with a search for lower electronic states, 2 runs (167 atoms): 244 to 245 s each on 16 vCPUs (AMD EPYC, Intel Xeon).", "HSE06-D3(BJ) single points on 5 structures in our DFT code, with a search for lower electronic states, 2 runs (167 atoms): 62 to 74 s each on one H200.", "ωB97M-V single points on 5 structures in our DFT code, with a search for lower electronic states, 2 runs (167 atoms): 150 to 161 s each on one H200.", "r²SCAN+rVV10 force constants by finite differences in our DFT code, 13 runs (163 to 167 atoms): 508 to 1,272 s each on 16 vCPUs (AMD EPYC, Intel Xeon).", "r²SCAN+rVV10 force constants by finite differences in our DFT code, 3 runs (2 to 4 atoms): 28 to 47 s each on 8 vCPUs (AMD EPYC, Intel Xeon)."]}